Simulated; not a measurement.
{"formula": "Tl4CdU3O12", "space_group": "Im-3m", "property": "spin–orbit splittings at the band edges", "method": {"name": "r²SCAN with spin–orbit coupling", "program": "dft", "known_error": "In our tests on 11 semiconductors with no atom heavier than tellurium, r²SCAN's split-off energies were typically 5% under the measured ones (in Carrier and Wei, arXiv:cond-mat/0403409), while its gaps are usually too narrow, and its spin splittings have had only one test against measurement (Sakano et al., arXiv:1205.3005)."}, "notes": ["The bands, and so the gap, were made self-consistent with spin–orbit coupling, with no atom moved.", "The crystal has an inversion, which with time reversal keeps every level twofold, so no band's spins are split.", "The remaining notes are on the crystal's structure and ground state.", "Where empty 5f levels set the gap, that in r²SCAN can be far narrower than a hybrid functional's, and we haven't tested it against measurement.", "With spin–orbit coupling a gap in r²SCAN is usually too narrow, so it needn't be nearer the real one than the gap without."], "values": {"r²SCAN_gap_without_the_coupling_eV": 1.77, "r²SCAN_gap_with_the_coupling_eV": 1.45, "valence_top_at": "H", "conduction_bottom_at": "Γ", "valence_split_off_energy_eV": 0.087, "valence_spin_splitting_meV": 0, "valence_spin_splitting_coefficient_α_eV_Å": 0, "conduction_spin_splitting_meV": 0, "conduction_spin_splitting_coefficient_α_eV_Å": 0}, "structure": {"cell": {"a": 8.638}, "sites": [["Tl", "8c", 0.25, 0.25, 0.25], ["Cd", "2a", 0, 0, 0], ["U", "6b", 0, 0.5, 0.5], ["O", "12d", 0.25, 0, 0.5], ["O", "12e", 0.2733, 0, 0]], "relaxed_in": "r²SCAN", "starting_structure": "a calculated one from the Alexandria database"}, "ground_state": {"method": "r²SCAN", "program": "dft", "energy_above_hull_meV_per_atom": 0, "magnetic_order": "none"}, "notes_on_the_results": {"notes": ["Without the coupling, the valence edge at H is a threefold level. With it, the edge there is twofold, counting spins, and a fourfold level lies 87 meV lower, which is the split-off energy. The coupling has the reverse of its sign in p orbitals, so papers often give this energy a minus sign.", "Without the coupling, the conduction edge isn't a threefold level that lies clear of the other bands, so it gets no split-off energy."]}, "run_times": {"this_property": ["r²SCAN+SOC single point with band energies (20 atoms, 3×3×3 k-mesh, with a search for the band edges over many further k-points): 14 s on 16 vCPUs (Intel Xeon)."]}}